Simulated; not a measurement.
{"formula": "CaBiRuO6", "space_group": "P-31c", "property": "band gap", "method": {"name": "HSE06, without phonons or spin–orbit coupling", "program": "dft", "known_error": "In our one test on a magnet of a 4d or 5d metal HSE06's gap was about 2 eV wider than the measured one, and in 44 magnetic insulators of 3d metals it missed by 0.7 eV on average."}, "notes": ["Whether the gap is direct is judged in the zone of the magnetic cell, which is twice as large as the crystal's primitive cell and folds its bands.", "HSE06 with spin–orbit coupling isn't set up here for magnets.", "Spin–orbit coupling, which is left out, may change this gap.", "The remaining notes are on the crystal's structure and ground state.", "The magnetic orders were compared without spin–orbit coupling, which is strong on Ru, and can change which is lowest.", "r²SCAN can choose the wrong magnetic order, or give one to a crystal that really has none."], "caution": "The crystal's structure or ground state is in some doubt; see the notes after the results.", "structure": {"cell": {"a": 5.375, "c": 9.853}, "sites": [["Ca", "2b", 0, 0, 0], ["Bi", "2c", "1/3", "2/3", 0.25], ["Ru", "2d", "2/3", "1/3", 0.25], ["O", "12i", 0.0256, 0.3763, 0.6392]], "relaxed_in": "r²SCAN", "starting_structure": "a calculated one from the Alexandria database"}, "values": {"band_gap_eV": 2.03, "gap_type": "indirect", "least_direct_gap_eV": 2.14, "band_gap_with_spin_orbit_eV": null}, "ground_state": {"method": "r²SCAN", "program": "dft", "energy_above_hull_meV_per_atom": 30, "band_gap_eV": 0.79, "band_gap_with_spin_orbit_eV": 0.8, "magnetic_order": "antiferromagnetic"}, "notes_on_the_results": {"notes": ["The remaining notes are on the crystal's structure and ground state.", "A non-collinear magnetic order, of which none was calculated, is likely to be lower."]}, "run_times": {"this_property": ["HSE06 single point with band energies (36 atoms, 16 k-points, bands at 6 k-points, spin-polarised): 2.1 min on 16 vCPUs (AMD EPYC)."]}}